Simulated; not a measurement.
{"formula": "LiSc2SnO", "space_group": "P4/mmm", "property": "orbital make-up of the electronic states", "method": {"name": "r²SCAN, with Löwdin's projections of the states", "program": "our DFT code", "known_error": "In our tests on 61 crystals, our DFT code and VASP agreed within 0.05 eV on a centre and 1 point on a share nine times in ten, but another choice of orbitals often changes a share by 10 to 60% of itself, and typically moves a centre by 0.1 eV, or by 0.3 for an early metal's d and 0.7 for a metal's p."}, "notes": ["Our DFT code projects the states on free atoms' orbitals, made orthogonal by Löwdin's method, and our own script averages over energy, so counts and shares are approximate.", "A shell's centre is the mean energy of the middle 80% of its filled states, over all its element's atoms, and its marks are the means around their 10% and 90% points. Its count includes its share of the bonds, so a formally empty shell has one too.", "What a shell has below the lowest energy that is counted, as in the 2s bands of N, O and F, is left out, so its count can be short.", "Energies are from the Fermi level, and states are counted down to −12 eV, or −17 for Sn 5s. A shell may have gaps between its marks, so its centre is a mean and needn't be a level. Weight in a distant band can pull a mark far out, and the centre too.", "Densities of states are of both spins, and are converged to about 5%, except beside narrow peaks and in dips. Those at the Fermi level are averaged over about 0.1 eV, so beside a steep edge they take in its tail.", "The rest of the states lies in shells that aren't named, such as most elements' outer s, or in no orbital, as between the atoms. Most metals' empty p shells aren't projected on, so their neighbours' counts and shares take in part of that weight.", "The d shell of Sc is wide enough to take in part of the neighbours' states, so its weight in the filled states and at the Fermi level can be too high.", "These states are calculated without spin–orbit coupling, which would split Sn 5p."], "values": {"filled_shells": {"Sc 3d": {"electrons_per_atom": 1.8, "centre_eV": -2.85, "lower_mark_eV": -7.0, "upper_mark_eV": -0.3}, "Sn 5s": {"electrons_per_atom": 1.4, "centre_eV": -8.34, "lower_mark_eV": -9.1, "upper_mark_eV": -6.1}, "Sn 5p": {"electrons_per_atom": 3.6, "centre_eV": -2.8, "lower_mark_eV": -4.5, "upper_mark_eV": -1.7}, "O 2p": {"electrons_per_atom": 5.1, "centre_eV": -6.38, "lower_mark_eV": -7.0, "upper_mark_eV": -5.5}}, "states_at_the_fermi_level_per_eV_per_atom": 0.36, "mean_states_per_eV_per_atom_in_ranges_from_the_fermi_level": {"−1.5 to 0 eV": 0.17, "−0.3 to 0 eV": 0.31, "0 to 0.3 eV": 0.52, "0 to 1.5 eV": 0.77}, "shares_at_the_fermi_level_percent": {"Sc 3d": 87, "Sn 5p": 5, "O 2p": 2, "the rest": 5}, "states_at_the_fermi_level_per_eV_per_atom_of_its_element": {"Sc 3d": 0.77, "Sn 5s": 0.008, "Sn 5p": 0.096, "O 2p": 0.035}}, "structure": {"cell": {"a": 4.383, "c": 4.223}, "sites": [["Li", "1a", 0, 0, 0], ["Sc", "2e", 0, 0.5, 0.5], ["Sn", "1c", 0.5, 0.5, 0], ["O", "1b", 0, 0, 0.5]], "relaxed_in": "r²SCAN", "starting_structure": "a calculated one from the Alexandria database"}, "ground_state": {"method": "r²SCAN", "program": "our DFT code", "energy_above_hull_meV_per_atom": 9, "magnetic_order": "none"}, "notes_on_the_results": {"notes": ["Within 1.5 eV of the Fermi level the density of states, per eV and atom and averaged over about 0.1 eV, is highest (1.11) at +1.45 eV. Within 1.5 eV of the Fermi level it is lowest (0.024) at −0.95 eV."]}, "run_times": {"this_property": ["Our DFT code, r²SCAN single point with density of states (5 atoms, 576 k-points, 3,600-point k-mesh for the density of states): 36 s on 4 vCPUs (Intel Xeon)."]}}